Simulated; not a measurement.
{"property": "hyperfine couplings of a paramagnetic defect, as ESR and ENDOR would see them", "host": "bixbyite Y₂O₃", "formula": "Y2O3", "defect": "Mn on a site of Y", "symbol": "Mn_Y", "charge": -1, "spin_S": "5/2", "lies_on": "site 1 of Y's 2 kinds (6 O at a mean 2.28 Å in the crystal)", "method": "Every coupling is calculated by DFT, and not measured, in the plane-wave PAW program VASP 6.6.1 (a patched build), with the tensors as in Szász, Hornos, Marsman and Gali (Phys. Rev. B 88, 075202). Each is under its method's name: the screened hybrid HSE06; DD-PBE0, an unscreened hybrid with a share of 1/ε∞ = 0.267 of exact exchange (with ε∞ from r²SCAN in our DFT code); the meta-GGA r²SCAN; or the GGA PBEsol. With less exact exchange a trapped carrier tends to spread further. The cell has 160 sites, on r²SCAN's lattice from our DFT code, with the Γ point alone, a cutoff of 400 eV and the PAW files Mn_pv, O and Y_sv. The starting structure and the spin came from an earlier search over sites, shapes and spins, in r²SCAN and HSE06 in our DFT code. HSE06 relaxed it at that spin, aiming at forces under 0.05 eV/Å. Each method was then made self-consistent at that one structure and spin, from HSE06's orbitals. The contact term includes VASP's perturbative term for the core's polarisation at Mn and O, which VASP finds with a GGA's potential in every method. No zero-field splitting is given, since this method can't give one for spins on heavier atoms or on separate anions. The calculation is scalar-relativistic, with no spin–orbit coupling, and so has no g shift and no orbital term. It has no vibrations either. Nuclear spins, moments and abundances are from EasySpin's table, after Stone (IAEA INDC(NDS)-0658 and 0650).", "lab_check": "For transition-metal guests' own nuclei, the method missed its check against 28 measured couplings: HSE06's median error in a coupling's size was 39%, with 8 within 30%. DD-PBE0's was 39%, r²SCAN's 51% and PBEsol's 48%. Even the 16 d³ and d⁵ ions of V to Fe, which have little orbital moment, were all too small in size in HSE06, by 30 to 57%. The 5 d⁷ and d⁸ ions of Co, Ni and Cu, whose orbital term is left out, were all too large, by 15 to 216%. For nuclei other than transition-metal guests' own, the method passed its check against 73 measured couplings of 45 centres: HSE06's median error in a coupling's size was 7%, with 65 within 30%. DD-PBE0's was 7%, r²SCAN's 10% and PBEsol's 19%. HSE06's median error in 16 measured quadrupole couplings' sizes was 8%, and 58 of 71 centres had the point group of their source's model. Signs weren't checked, and many of the measured values were read from abstracts or from others' tables. Another 8 measured centres have no finished calculation.", "known_error": "In tests in HSE06 on a few centres, the largest coupling of the atom with the most spin changed by up to 7% in a cell twice as large (5 centres, in SiC, AlN, Si₃N₄ and HfO₂), by up to 3% with a higher cutoff and finer grids (9 centres), and by under 1% when relaxed further (10). In the first two of those tests, weaker couplings changed by up to 11% and 6%. All of those were at the Γ point. For five more centres in smaller cells of InGaZnO₄, In₂O₃ and ZnO, three of them at a mean-value point, the higher cutoff and finer grids changed none by over 4%. In narrower gaps the spin reaches further, and the errors are larger: for Se⁺ in Si, in PBEsol, 512 sites on a mesh changed the nearest Si's coupling by about 20%, and a weaker one by over a factor of two. Each PAW file was tested on a few small radicals or free ions, against all-electron X2C in PySCF in the same functional, with the coupling's operator by our own code. Each isotope below has VASP's error in a for the worst test with s-like spin, and for the worst with pure p or d spin, whose a comes from polarisation alone, where there was such a test. Those errors are percentages of the all-electron HSE06 value, and a positive one lies on the side away from zero. With p or d spin, much of r²SCAN's and PBEsol's difference from HSE06 in a is this error in the core's treatment, so b and the atoms' spins compare the functionals more fairly. The field gradients weren't tested in that way. Quadrupole couplings of B, Zn, Ga, Ge and In may be somewhat off. Searching 47 defects again, with three times the random moves, found a state that was over 0.1 eV lower at 5 of their 154 stable charges (3%), all in oxides.", "definitions": "Couplings are for H = S·A·I, with the state's whole spin S, and include the sign of the isotope's magnetic moment. The isotropic part a is the contact term. The axial part b is half of the dipolar principal value of largest size, so an axial tensor has a + 2b along its axis and a − b across it. At g = 2, 28.0 MHz splits a line by 1 mT. Vzz is the electric field gradient's principal value of largest size, and η is |Vxx − Vyy|/|Vzz|. In the methods other than HSE06, b and Vzz are from the principal values whose axes lie nearest to HSE06's. An atom's spin is the net spin, in electrons, of all the space that is nearer to it than to any other atom, so a vacancy's is shared among its neighbours. The parts by angular momentum are those within its PAW sphere, which misses much of a diffuse orbital and can take in some of a neighbour's. Places are in Å from the defect's middle. They and the axes are in the Cartesian frame of the primitive cell below. A small v is a vacancy.", "notes": ["Spin lies in the d shell of Mn. Except in high-spin d⁵ and octahedral d³, the missing orbital term can change its couplings by up to a factor of three, or even their sign."], "structure_in_HSE06": {"in_words": "One Mn lies on a 6-fold site of Y, with 6 O at 2.30 Å.", "atoms_as_element_x_y_z_spin": ["Mn 0.00 0.00 0.00 4.72", "O 1.05 -1.50 1.39 0.04", "O 1.39 -1.05 -1.50 0.04", "O 1.50 1.39 1.05 0.04", "O -1.50 -1.39 -1.05 0.04", "O -1.05 1.50 -1.39 0.04", "O -1.40 1.05 1.50 0.04"]}, "spin_on_all_atoms_by_element": {"HSE06": {"Mn": 4.72, "O": 0.26, "Y": 0.02}, "DD-PBE0": {"Mn": 4.72, "O": 0.26, "Y": 0.02}, "r²SCAN": {"Mn": 4.67, "O": 0.3, "Y": 0.03}, "PBEsol": {"Mn": 4.59, "O": 0.36, "Y": 0.04}}, "isotopes": {"⁵⁵Mn": {"I": "5/2", "γ/2π_MHz/T": 10.529, "Q_barn": 0.33, "natural_abundance_percent": 100.0, "tests_on_radicals": {"with pure d spin": {"all_electron_a_in_HSE06_MHz": -291, "VASP's_error_percent": {"HSE06": -9, "r²SCAN": 13, "PBEsol": 0}}}}, "¹⁷O": {"I": "5/2", "γ/2π_MHz/T": -5.774, "Q_barn": -0.0256, "natural_abundance_percent": 0.038, "tests_on_radicals": {"with s-like spin": {"all_electron_a_in_HSE06_MHz": -275, "VASP's_error_percent": {"HSE06": 3, "r²SCAN": 15, "PBEsol": 6}}, "with pure p spin": {"all_electron_a_in_HSE06_MHz": -58.8, "VASP's_error_percent": {"HSE06": 5, "r²SCAN": 69, "PBEsol": 19}}, "VASP's_error_in_b_in_HSE06_percent": 2}}}, "about_the_shells": "No symmetry was imposed on the runs. The approximate point group has those of the crystal's operations that keep the nearby atoms within 0.07 Å (0.2 Å in a flexible network, if its bonds match), and the main spins and their couplings within 15%, in HSE06 or on a mesh if one was run. Spins and tensors are averaged over it, since the supercell and its k-point often have less symmetry than the defect. Where they split like nuclei by more than that, the group found is too low. A shell is the nuclei of one element that lie about as far from the defect's middle and whose principal values match within about 5% of the largest, by symmetry or by chance. Its values are their mean, and its place, neighbours and axis are those of one of them. Only the defect's own atoms, those with the most spin and the most strongly coupled are given, and none that lies nearly as close to the defect's image in the next cell. The values are for one frozen structure, whose spin can be gathered on fewer atoms than ESR finds. A real centre that hops or tunnels between like distortions shows their average, and one on another of the host's sites may differ.", "approximate_point_group": "S6", "shells": [{"nucleus": "⁵⁵Mn", "count": 1, "role": "the defect's own and the one with the most spin in HSE06", "place_Å": "0.00 0.00 0.00", "neighbours": "6 O at 2.30 Å", "spin_on_each_atom": {"HSE06": 4.718, "DD-PBE0": 4.723, "r²SCAN": 4.675, "PBEsol": 4.592}, "spin_in_its_sphere_in_HSE06": {"s": 0.021, "p": 0.017, "d": 4.564}, "isotropic_a_MHz": {"HSE06": -160, "DD-PBE0": -162, "r²SCAN": -128, "PBEsol": -128}, "core's_part_of_a_in_HSE06_MHz": -241, "axial_b_MHz": {"HSE06": -1.57, "DD-PBE0": -1.6, "r²SCAN": -1.75, "PBEsol": -1.32}, "principal_values_in_HSE06_MHz": [-163, -158, -158], "axis_of_b_in_HSE06": "0.58 0.58 -0.58", "quadrupole_coupling_eQVzz/h_MHz": {"HSE06": 29.5, "DD-PBE0": 29.4, "r²SCAN": 28.6, "PBEsol": 27.6}, "η_in_HSE06": 0.0}, {"nucleus": "¹⁷O", "count": 6, "place_Å": "-1.05 1.50 -1.39", "from_the_nearest_atom_with_the_most_spin_Å": 2.3, "neighbours": "3 Y at 2.22 to 2.29 Å and 1 Mn at 2.30 Å", "spin_on_each_atom": {"HSE06": 0.042, "DD-PBE0": 0.041, "r²SCAN": 0.047, "PBEsol": 0.056}, "spin_in_its_sphere_in_HSE06": {"s": 0.003, "p": 0.02}, "isotropic_a_MHz": {"HSE06": -5.54, "DD-PBE0": -5.51, "r²SCAN": -6.84, "PBEsol": -5.89}, "core's_part_of_a_in_HSE06_MHz": 0.66, "axial_b_MHz": {"HSE06": -0.85, "DD-PBE0": -0.85, "r²SCAN": -0.87, "PBEsol": -0.84}, "principal_values_in_HSE06_MHz": [-7.24, -4.74, -4.64], "axis_of_b_in_HSE06": "0.44 -0.63 0.64", "quadrupole_coupling_eQVzz/h_MHz": {"HSE06": -1.62, "DD-PBE0": -1.63, "r²SCAN": -1.76, "PBEsol": -1.73}, "η_in_HSE06": 0.08}], "agreement_between_methods": {"about": "Each is against HSE06. The overlap is 1 − Σ|s − s′|/Σ(|s| + |s′|) over all atoms, and is 1 where their spins are the same. The counts and the mean are over the shells above that have a principal value of 5 MHz or more in HSE06, and the mean is of the changes' sizes, in the principal value whose axis lies nearest to that of HSE06's largest. DD-PBE0 has nearly HSE06's share of exact exchange in this host, so their agreement is little test.", "DD-PBE0": {"overlap_of_the_atoms'_spins": 1.0, "shells_with_the_same_sign_of_a": "2 of 2", "same_strongest_shell": true, "mean_change_in_the_largest_principal_value_percent": 1}, "r²SCAN": {"overlap_of_the_atoms'_spins": 0.99, "shells_with_the_same_sign_of_a": "2 of 2", "same_strongest_shell": true, "mean_change_in_the_largest_principal_value_percent": 19}, "PBEsol": {"overlap_of_the_atoms'_spins": 0.97, "shells_with_the_same_sign_of_a": "2 of 2", "same_strongest_shell": true, "mean_change_in_the_largest_principal_value_percent": 12}}, "host_crystal": {"space_group": "Ia-3", "primitive_cell_Å": ["5.3045 5.3045 5.3045", "5.3045 -5.3045 -5.3045", "-5.3045 5.3045 -5.3045"], "supercell_matrix": [[-1, 1, 0], [0, -1, 1], [1, 2, 1]], "nearest_image_Å": 15}, "run_times": ["a rough start in PBEsol or PBEsol+U, an HSE06 relaxation, and the couplings in HSE06 and then in the three other methods, in VASP (160 atoms): 5,460 s on 32 vCPUs (AMD EPYC)."]}